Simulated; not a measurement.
{"formula": "LaAlO3", "space_group": "Imma", "property": "electronic permittivity and Born charges", "method": {"name": "HSE06 perturbation theory, with the ions held, on the structure from r²SCAN", "program": "dft", "known_error": "In our tests of HSE06 on 19 crystals without moments, the electronic permittivity was typically 2% from the measured one, and at worst 35% too low."}, "notes": ["The indices and the reflectance, at normal incidence, hold well below the gap and above the vibrations, and the polarisability is by Clausius and Mossotti's relation. A single permittivity is a mean over directions, and the single index and the reflectance follow from the mean electronic permittivity. The principal indices are listed lowest first, and the birefringence is their spread.", "Tensors have x along a and y in the plane of a and b, and a Born tensor is that of the atom at its site's listed position, with a row for each direction of the field. An element's sites are numbered in the structure's order.", "The structure's stability wasn't tested in HSE06.", "The remaining notes are on the crystal's structure and ground state.", "The gap in r²SCAN is typically 20 to 30% too narrow, by our tests."], "structure": {"cell": {"a": 5.36, "b": 7.572, "c": 5.374}, "sites": [["La", "4e", 0, 0.25, 0.4993], ["Al", "4a", 0, 0, 0], ["O", "4e", 0, 0.25, 0.9641], ["O", "8g", 0.25, 0.0183, 0.25]], "relaxed_in": "r²SCAN", "starting_structure": "a calculated one from the Materials Project"}, "values": {"electronic_permittivity": 4.18, "refractive_index": 2.04, "principal_refractive_indices": [2.038, 2.042, 2.052], "birefringence": 0.014, "reflectance_below_the_gap": 0.118, "electronic_polarisability_Å3_per_formula_unit": 6.7, "electronic_permittivity_tensor": [[4.17, 0, 0], [0, 4.15, 0], [0, 0, 4.21]], "born_charges_e": [{"site": "La", "mean": 4.36, "tensor": [[4.35, 0, 0], [0, 4.29, 0], [0, 0, 4.45]]}, {"site": "Al", "mean": 2.97, "tensor": [[2.95, 0, 0], [0, 2.97, 0.14], [0, -0.13, 2.98]]}, {"site": "O1", "mean": -2.44, "tensor": [[-2.39, 0, 0], [0, -2.45, 0], [0, 0, -2.49]]}, {"site": "O2", "mean": -2.45, "tensor": [[-2.46, 0, 0.01], [0, -2.41, 0], [0, 0, -2.47]]}]}, "measured": ["The measured refractive index is 2, for light of 1,240 nm, by spectroscopic ellipsometry, on a single crystal, for the crystal whose published structure has space group R-3c (Nepomniashchaia et al., Optical Materials Express, 2022).", "An index that is measured with visible or near-infrared light lies above its long-wavelength limit, and the more so the nearer the light is to the gap.", "Measured on LaAlO3 (phase not stated): electronic permittivity 4.", "Measured on LaAlO3 (perovskite, R-3c): electronic permittivity 4.51 (single crystal, FTIR reflectivity with factorized TO-LO fit).", "Measured on LaAlO3 (phase not stated): refractive index 4.98 (at 299792 nm, at 1 THz)."], "ground_state": {"method": "r²SCAN", "program": "dft", "energy_above_hull_meV_per_atom": 0, "magnetic_order": "none"}, "run_times": {"this_property": ["HSE06 single point (10 atoms, 3×3×3 k-mesh): 6 s on 16 vCPUs (AMD EPYC).", "HSE06 DFPT permittivity and Born charges with their ground state (10 atoms, 3×3×3 k-mesh, further k-points of its own for the field's response): 18 s on 16 vCPUs (AMD EPYC).", "Together these used 6.4 vCPU-minutes."]}}